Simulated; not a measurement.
{"formula": "Sr3GdRhO6", "space_group": "R-3c", "property": "Mössbauer parameters", "of": {"nucleus": "155Gd"}, "method": {"name": "r²SCAN", "program": "dft", "known_error": "In our tests its isomer shifts missed 17 measured ones by 0.02 mm/s on average, of a range of 0.7."}, "notes": ["The parameters are for atoms at rest. Velocities are for the γ ray of 86.5 keV. The coupling is eQVzz, for the ground level's tabulated quadrupole moment Q of +1270 mb (Stone, IAEA, INDC(NDS)-0833, 2021).", "The isomer shift is against a source in SmPd₃, from the density at the nucleus by a straight line that is fitted to the measured shifts of 17 sites. Thirteen of those sites are in closely related silicides, and none is in an oxide. In our tests on three metals, Vzz was 0.4 to 1.6 times the measured one.", "Spin–orbit coupling is left out, which can move the gradients at and beside Gd. In our tests it moved some heavy elements' by next to nothing, and Bi's in Bi₂Se₃ by over half.", "The gradients are those of the magnetic state, whose order, uneven filling of the orbitals or slight distortion can give a site a gradient or an asymmetry that the structure's symmetry forbids.", "The remaining notes are on the crystal's structure and ground state.", "The gap in r²SCAN is typically 20 to 30% too narrow, by our tests.", "r²SCAN can choose the wrong magnetic order, or give one to a crystal that really has none."], "caution": "The crystal's structure or ground state is in some doubt; see the notes after the results.", "structure": {"cell": {"a": 9.793, "c": 11.413}, "sites": [["Sr", "18e", 0.3697, 0, 0.25], ["Gd", "6a", 0, 0, 0.25], ["Rh", "6b", 0, 0, 0], ["O", "36f", 0.0231, 0.1805, 0.3896]], "relaxed_in": "r²SCAN", "starting_structure": "a calculated one from the Materials Project"}, "values": {"sites": {"Gd": {"isomer_shift_mm_per_s": 0.44, "quadrupole_coupling_mm_per_s": -15.76, "Vzz_1e21_V_per_m2": -35.8, "asymmetry": 0, "Vzz_axis": "along c"}}}, "ground_state": {"method": "r²SCAN", "program": "dft", "energy_above_hull_meV_per_atom": 0, "magnetic_order": "ferromagnetic", "kind_of_order_is_decided_in_this_method": false}, "notes_on_the_results": {"notes": ["No hyperfine field is given, since in our tests at Eu and Gd its contact part was 3 to 8 times the whole measured field.", "The remaining notes are on the crystal's structure and ground state.", "The magnetic order is undecided, since the lowest states are too close to rank with confidence.", "The gap depends on the order: in r²SCAN and on the same k-points, another state, with opposed spins and no net moment, has a gap that is 0.05 eV wider."]}, "run_times": {"this_property": ["r²SCAN single point with electric field gradients (22 atoms, 128 k-points, spin-polarised): 31 s on 16 vCPUs (AMD EPYC)."]}}